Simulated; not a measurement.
{"formula": "WRu4Ga3", "space_group": "R-3m", "property": "orbital make-up of the electronic states", "method": {"name": "r²SCAN, with Löwdin's projections of the states", "program": "our DFT code", "known_error": "In our tests on 61 crystals, our DFT code and VASP agreed within 0.05 eV on a centre and 1 point on a share nine times in ten, but another choice of orbitals often changes a share by 10 to 60% of itself, and typically moves a centre by 0.1 eV, or by 0.3 for an early metal's d and 0.7 for a metal's p."}, "notes": ["Our DFT code projects the states on free atoms' orbitals, made orthogonal by Löwdin's method, and our own script averages over energy, so counts and shares are approximate.", "A shell's centre is the mean energy of the middle 80% of its filled states, over all its element's atoms, and its marks are the means around their 10% and 90% points. Its count includes its share of the bonds, so a formally empty shell has one too.", "Energies are from the Fermi level, and states are counted down to −12 eV, or −17 for W 5d, Ga 4s and Ga 4p. A shell may have gaps between its marks, so its centre is a mean and needn't be a level. Weight in a distant band can pull a mark far out, and the centre too.", "Densities of states are of both spins, and are converged to about 5%, except beside narrow peaks and in dips. Those at the Fermi level are averaged over about 0.1 eV, so beside a steep edge they take in its tail.", "The rest of the states lies in shells that aren't named, such as most elements' outer s, or in no orbital, as between the atoms. Most metals' empty p shells aren't projected on, so their neighbours' counts and shares take in part of that weight.", "These states are calculated without spin–orbit coupling, which would split W 5d."], "structure": {"cell": {"a": 4.295, "c": 20.813}, "sites": [["W", "3a", 0, 0, 0], ["Ru", "6c", 0, 0, 0.1241], ["Ru", "6c", 0, 0, 0.3745], ["Ga", "3b", 0, 0, 0.5], ["Ga", "6c", 0, 0, 0.2496]], "relaxed_in": "r²SCAN", "starting_structure": "a calculated one from the Alexandria database"}, "values": {"filled_shells": {"W 5d": {"electrons_per_atom": 4.5, "centre_eV": -4.04, "lower_mark_eV": -6.1, "upper_mark_eV": -2.2}, "Ru 4d": {"electrons_per_atom": 7.4, "centre_eV": -2.67, "lower_mark_eV": -5.4, "upper_mark_eV": -0.8}, "Ga 4s": {"electrons_per_atom": 1.0, "centre_eV": -7.81, "lower_mark_eV": -9.7, "upper_mark_eV": -4.1}, "Ga 4p": {"electrons_per_atom": 2.1, "centre_eV": -4.18, "lower_mark_eV": -7.7, "upper_mark_eV": -1.4}}, "states_at_the_fermi_level_per_eV_per_atom": 0.31, "mean_states_per_eV_per_atom_in_ranges_from_the_fermi_level": {"−1.5 to 0 eV": 0.81, "−0.3 to 0 eV": 0.39, "0 to 0.3 eV": 0.25, "0 to 1.5 eV": 0.52}, "shares_at_the_fermi_level_percent": {"Ru 4d": 71, "W 5d": 11, "Ga 4p": 10, "Ga 4s": 1, "the rest": 6}, "states_at_the_fermi_level_per_eV_per_atom_of_its_element": {"W 5d": 0.26, "Ru 4d": 0.44, "Ga 4s": 0.011, "Ga 4p": 0.083}}, "ground_state": {"method": "r²SCAN", "program": "our DFT code", "energy_above_hull_meV_per_atom": 0, "magnetic_order": "none"}, "notes_on_the_results": {"notes": ["Within 1.5 eV of the Fermi level the density of states, per eV and atom and averaged over about 0.1 eV, is highest (1.36) at +1.15 eV. Within 1.5 eV of the Fermi level it is lowest (0.088) at +0.55 eV."]}, "run_times": {"this_property": ["Our DFT code, r²SCAN single point with density of states (8 atoms, 10×10×10 k-mesh, 18×18×18 k-mesh for the density of states): 29 s on 16 vCPUs (AMD EPYC)."]}}